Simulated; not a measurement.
{"formula": "InAlS3", "space_group": "P2_1/m", "property": "band gap", "method": {"name": "HSE06, without phonons or spin–orbit coupling, but for the values that name the coupling", "program": "dft", "known_error": "In our tests on 150 semiconductors to which it gave 1 to 4 eV, HSE06 missed the measured gap by 0.3 eV on average, and was up to about 1 eV too narrow in ionic ones."}, "notes": ["HSE06's band edges were sought on its k-mesh, at points where the ground state's bands lie at or near their edges, and where its own levels pointed to a narrower gap. So a place that symmetry doesn't fix is usually taken from those bands, and is only rough.", "Coordinates of k are in the reciprocal axes of the conventional cell."], "caution": "The crystal's structure or ground state is in some doubt; see the notes after the results.", "values": {"band_gap_eV": 2.79, "gap_type": "indirect, but nearly direct", "valence_top_at": "near k = (0, 0.1, 0)", "conduction_bottom_at": "Γ", "least_direct_gap_eV": 2.81, "least_direct_gap_at": "Γ", "band_gap_with_spin_orbit_eV": 2.79}, "structure": {"cell": {"a": 6.4, "b": 3.654, "c": 9.47, "beta": 97.72}, "sites": [["In", "2e", 0.0138, 0.25, 0.2613], ["Al", "2e", 0.4591, 0.25, 0.8324], ["S", "2e", 0.172, 0.25, 0.6373], ["S", "2e", 0.3902, 0.25, 0.2854], ["S", "2e", 0.717, 0.25, 0.047]], "relaxed_in": "r²SCAN+rVV10", "starting_structure": "a calculated one from the Alexandria database"}, "ground_state": {"method": "r²SCAN+rVV10", "program": "dft", "energy_above_hull_meV_per_atom": 96, "band_gap_eV": 2.18, "magnetic_order": "none"}, "notes_on_the_results": {"notes": ["At their nearest, the two edges' k-points lie 0.16 Å⁻¹ apart.", "Spin–orbit coupling doesn't change the gap in r²SCAN on this structure, and so is taken not to change HSE06's.", "The remaining notes are on the crystal's structure and ground state.", "Another structure of this formula, one from the Materials Project in space group P6_1, lies 92 meV per atom below the crystal."]}, "run_times": {"this_property": ["HSE06 single point with band energies (10 atoms, 48 k-points, bands at 5 k-points): 10 s on 16 vCPUs (AMD EPYC).", "r²SCAN single point, 2 runs (10 atoms): 6 s (48 k-points) and 11 s (168 k-points) on 4 vCPUs (Intel Xeon).", "r²SCAN single point with band energies (10 atoms, 48 k-points, bands at 103 k-points): 6 s on 16 vCPUs (Intel Xeon).", "r²SCAN single point with band energies (10 atoms, 48 k-points, bands at 14 k-points): 10 s on 4 vCPUs (Intel Xeon).", "r²SCAN+SOC single point with band energies (10 atoms, 48 k-points, with a search for the band edges over many further k-points): 8 s on 16 vCPUs (AMD EPYC).", "Together these used 8.2 vCPU-minutes.", "Of these, the runs added for a study of the band edges with spin–orbit coupling (methods run: r²SCAN, r²SCAN+SOC) used 5.5 vCPU-minutes.", "A calculation may also rest on runs that weren't added for it."]}}